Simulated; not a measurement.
{"series": "Mg (in place of Mo) paired with another guest in Mo", "what_changes": "the other guest", "about": "These values are gathered from the members' own records, and the series may have further members that aren't given here. A pair of members is compared in the methods that have both. The methods disagree on it if two put it in opposite orders, each by more than any stated margin, and it's otherwise too close to tell if one is within that margin. Signs are counted likewise. A percentage is null where the mean size is within the margin. Agreement between methods doesn't show that they're right.", "quantities": [{"quantity": "the greatest binding energy among the forms calculated, positive where the two attract, in eV", "methods_and_checks": ["Plane-wave PAW DFT in VASP 6.6.1, at 0 K and with no zero-point energy, in one periodic supercell of the ideal crystal. The learned potential PET-MAD proposed starts, and r²SCAN relaxed them. PBEsol and RPBE are single points on those structures, scaled to each one's own volume, and might themselves prefer others. All three share r²SCAN's corrections for a denser k-mesh and for elastic images. Against five measured pairs of substitutional metals in Cu and Ag, r²SCAN's mean error is 0.03 eV (29%), and it missed our mark on their differences, so close members may be out of order. It binds six measured pairs with interstitial guests in Nb and Ta 8 to 80% too weakly, which met our mark for two interstitials, and missed it for an interstitial with a substitutional guest. Compounds haven't been checked. In three tests in Al and Cu, a larger cell moved r²SCAN's values by 0.001 to 0.08 eV (2 to 60%)."], "members": [{"member": "C (between the sites)", "note": "r²SCAN's are 1.97 Å apart. Its own record lists doubts.", "r²SCAN": 0.277, "PBEsol": 0.232, "RPBE": 0.219}, {"member": "N (between the sites)", "note": "r²SCAN's are 1.91 Å apart. Its own record lists doubts.", "r²SCAN": 0.715, "PBEsol": 0.603, "RPBE": 0.55}, {"member": "O (between the sites)", "note": "r²SCAN's are 1.84 Å apart. Its own record lists doubts.", "r²SCAN": 1.295, "PBEsol": 1.186, "RPBE": 1.123}], "agreement": {"margin": 0.02, "all methods": {"on_each_member's_sign": {"agree": 3, "disagree": 0}, "on_each_pair's_order": {"agree": 3, "disagree": 0}}, "PBEsol against r²SCAN": {"on_each_member's_sign": {"agree": 3, "disagree": 0}, "on_each_pair's_order": {"agree": 3, "disagree": 0}, "mean_difference": -0.0887, "mean_absolute_difference_as_percent_of_the_mean_size": 11.6, "mean_absolute_difference_in_changes_between_members_as_percent_of_their_mean_size": 6.6}, "RPBE against r²SCAN": {"on_each_member's_sign": {"agree": 3, "disagree": 0}, "on_each_pair's_order": {"agree": 3, "disagree": 0}, "mean_difference": -0.132, "mean_absolute_difference_as_percent_of_the_mean_size": 17.3, "mean_absolute_difference_in_changes_between_members_as_percent_of_their_mean_size": 11.2}}}, {"quantity": "the binding energy of the closest form calculated (r²SCAN's lowest of any within 0.15 Å of the least distance), positive where the two attract, in eV", "methods_and_checks": ["Plane-wave PAW DFT in VASP 6.6.1, at 0 K and with no zero-point energy, in one periodic supercell of the ideal crystal. The learned potential PET-MAD proposed starts, and r²SCAN relaxed them. PBEsol and RPBE are single points on those structures, scaled to each one's own volume, and might themselves prefer others. All three share r²SCAN's corrections for a denser k-mesh and for elastic images. Against five measured pairs of substitutional metals in Cu and Ag, r²SCAN's mean error is 0.03 eV (29%), and it missed our mark on their differences, so close members may be out of order. It binds six measured pairs with interstitial guests in Nb and Ta 8 to 80% too weakly, which met our mark for two interstitials, and missed it for an interstitial with a substitutional guest. Compounds haven't been checked. In three tests in Al and Cu, a larger cell moved r²SCAN's values by 0.001 to 0.08 eV (2 to 60%)."], "members": [{"member": "C (between the sites)", "note": "r²SCAN's are 1.97 Å apart. Its own record lists doubts.", "r²SCAN": 0.277, "PBEsol": 0.188, "RPBE": 0.13}, {"member": "N (between the sites)", "note": "r²SCAN's are 1.91 Å apart. Its own record lists doubts.", "r²SCAN": 0.715, "PBEsol": 0.603, "RPBE": 0.55}, {"member": "O (between the sites)", "note": "r²SCAN's are 1.84 Å apart. Its own record lists doubts.", "r²SCAN": 1.295, "PBEsol": 1.186, "RPBE": 1.123}], "agreement": {"margin": 0.02, "all methods": {"on_each_member's_sign": {"agree": 3, "disagree": 0}, "on_each_pair's_order": {"agree": 3, "disagree": 0}}, "PBEsol against r²SCAN": {"on_each_member's_sign": {"agree": 3, "disagree": 0}, "on_each_pair's_order": {"agree": 3, "disagree": 0}, "mean_difference": -0.103, "mean_absolute_difference_as_percent_of_the_mean_size": 13.6, "mean_absolute_difference_in_changes_between_members_as_percent_of_their_mean_size": 2.3}, "RPBE against r²SCAN": {"on_each_member's_sign": {"agree": 3, "disagree": 0}, "on_each_pair's_order": {"agree": 3, "disagree": 0}, "mean_difference": -0.161, "mean_absolute_difference_as_percent_of_the_mean_size": 21.2, "mean_absolute_difference_in_changes_between_members_as_percent_of_their_mean_size": 2.5}}}]}